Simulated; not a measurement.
{"property": "capture of carriers at a defect's level", "host": "β-Ga₂O₃", "formula": "Ga2O3", "space_group": "C2/m", "defect": "a vacancy of O next to an interstitial H", "symbol": "v_O–H_i", "level": "(+3/+2)", "lies_on": "site 2 of O's 3 kinds (4 Ga at a mean 2.01 Å in the crystal)", "method": "Every value is calculated by DFT, and not measured, in our plane-wave PAW DFT code. Each is under its method's name: the screened hybrid HSE06; DD-r²SCAN, which is r²SCAN with a share of 1/ε∞ = 0.265 of unscreened exact exchange; the middle-range hybrid HISS; or plain r²SCAN, whose gap is too narrow. The cell has 170 sites, on r²SCAN's lattice, with one mean-value k-point and smooth cutoffs centred on 510 eV (HSE06 and HISS) and 540 eV (DD-r²SCAN and r²SCAN). Each charge's start came from a search of many sites, shapes and spins in r²SCAN and HSE06, on an earlier build. HSE06 relaxed those starts. To find two states that a downhill path joins, one charge's structure is then given the other charge and relaxed. Each method relaxed both states at those spins, and followed each along the line through the minima, with closed shells kept unpolarised. Lower electronic states were searched for at both minima's structures, and not at the other points. The points take a looser SCF tolerance than the default, which moved a test's energy by under 0.2 meV. Where the carrier leaves its orbital on the defect, the difference of the two curves is extended as a straight line. Levels have Kumagai and Oba's correction (Phys. Rev. B 89, 195205), and count from that method's own band edges. The ions beyond the cell are added, as a second vibration that a point charge displaces, to the relaxation energies, Huang–Rhys factors, light, barriers and cross-sections. Cross-sections follow Alkauskas, Yan and Van de Walle (Phys. Rev. B 90, 075202), on each method's anharmonic curves. All take HSE06's electron–phonon coupling with the bands within 26 meV of the edge, uncorrected for the cell's charge, and a point charge's Sommerfeld factor at HSE06's harmonic mean mass. That analysis is by our own code. There is no spin–orbit coupling, dispersion term, vibrational entropy or narrowing of the gap by vibrations.", "lab_check": {"result": "This kind missed most of the marks that were set before it was compared with measurements. Only its levels passed. The figures are HSE06's, mostly for Si, Ge and GaN, and no gate oxide or silicon nitride was checked.", "levels": "Passed in HSE06 and DD-r²SCAN, and missed in the other two. 55 of 57 were found, and missed by 0.13 eV on average (10% of the gap), and by up to 0.67. DD-r²SCAN's missed by 0.13, HISS's by 0.18 and r²SCAN's by 0.28. Differences within a host missed by 0.14 eV, which is 90% of their mean size, though those over 0.2 eV had the right sign in 93% of pairs. The only three in oxides (Ga₂O₃ and ZnO) were all about 0.4 eV too shallow (34 to 71% of their depth). HSE06's gaps of GaN and AlN are 8% too narrow, and the other hybrids' 5 to 16% too wide. Oxides' gaps may be further off.", "relaxation_energies": "Missed. 20 were too large by 0.17 eV on average (53% of the measured mean), as an offset and not a factor, and the other hybrids' were larger still. In GaN about 0.07 eV of that comes from how the measured ones are defined. Changes within a host were good to 28%, and those over 0.1 eV had the right sign in 96% of pairs. Ten phonon energies were 37% too low, largely as they leave out the ions beyond the cell.", "light": "Missed. All 16 energies were too low, by 0.45 eV on average (17%; DD-r²SCAN's missed by 12% and HISS's by 11%) and by up to 1.3 in ZnO, though changes over 0.2 eV within a host all had the right sign. Ten widths in GaN were within 11% on average, but their order was unreliable.", "cross_sections": "Missed badly. 30 of 44 got a value. The 16 that release under three times their relaxation energy were off by a median factor of 10, and by up to 10⁵. The other 14 were off by a median factor of about 6,000, and by up to 10¹⁰ or more, nearly all too low, as were all 7 at attractive centres.", "barriers": "Missed. The cross-sections' own had a value for only 11, which missed by 0.02 eV on average, or as much as their size. Of the 16 classical barriers on the curves, 8 were under 0.1 eV, and the rest were 0.12 to 2.3 eV. So a high barrier or a small cross-section here doesn't show that the real capture is slow."}, "known_error": "A random sample, of 69 levels of 25 defects, was repeated in HSE06 in a cell about twice as large, at one k-point. In gaps over 2 eV the levels moved by 0.3% of the gap on average, the relaxation energies by 1.5% of their mean and the barriers by 5% of theirs. In narrower gaps those were 1.3%, 7% and 27%, the last mostly in a few cases. Cross-sections typically moved under twofold, but at worst by over 10⁵ (in Ge). By the later, fuller set of those repeats, about one in nine distances between the minima, and one in seven Huang–Rhys factors, moved by 10% or more. Searching 26 crossings in all coordinates changed their barriers by about 20% of their mean, and lowered 5 by over 0.1 eV. In a small cell, VASP's HSE06 repeated 172 sums of the two relaxation energies to 0.3% of their mean in the wider gaps, and to 0.5% in the narrower. In one more it ended in another electronic state, and was 55% higher. A barrier that rests on an extended curve is rough. Searching 61 defects again, with three times the random moves, found a lower state at 7 of their 183 stable charges (4%).", "definitions": "Q is the mass-weighted distance along the straight line from the higher charge's minimum (x = 0) to the lower's (x = 1). A charge's relaxation energy is its energy at the other's structure above its own minimum. Its phonon energy is from the cell's curvature along Q about that minimum, and its Huang–Rhys factor counts the phonons in its relaxation. A barrier on the curves is the least classical energy at which the two states meet, with the carrier at its band's edge. Tunnelling or a crossing off the line can make a real activation energy far lower, and a repulsive centre's field adds to it. Marcus's is (released − λ)²/4λ, for the mean relaxation energy λ, where the two are within twofold. A capture is inverted if it releases more than the final charge's relaxation energy. Light's energies are vertical ones, between the level and that band's edge. They're given where they lie in the gap and both charges keep the carrier on the defect, and don't show that it glows. A width is at half height, for a Gaussian. It takes one vibration along the line for all those in the cell, and so is narrower than they would give wherever soft and stiff ones both take part. A cross-section is for direct capture by many phonons alone, into one final structure, and is the coefficient over √(3kT/m), with the density-of-states mass. It leaves out capture through excited or hydrogen-like states, other vibrations, Auger capture and light, so a real one can be far larger. The carrier is taken to be in its band, though many oxides trap holes by themselves. A host's atom between the sites, with an empty site beside it, has sometimes just swung aside by about 1 Å, with its bonds whole. A small v is a vacancy.", "notes_with_values_in_HSE06_unless_they_name_another_method": ["In this host HSE06 traps a hole with no defect, about 0.24 eV from its band's edge. So a defect binds one only by as much as its level is deeper than that.", "Some of these results are doubtful; see the notes after them."], "band_gap_eV": {"HSE06": 4.21, "DD-r²SCAN": 5.54, "HISS": 5.39, "r²SCAN": 3.02}, "level_above_valence_band_eV": {"HSE06": 3.59, "DD-r²SCAN": 4.32, "HISS": 4.38, "r²SCAN": 2.61}, "distance_between_the_minima_u½Å": {"HSE06": 3.33, "DD-r²SCAN": 3.55, "HISS": 3.64, "r²SCAN": 3.03}, "longest_move_of_an_atom_Å": {"HSE06": 0.39, "DD-r²SCAN": 0.43, "HISS": 0.44, "r²SCAN": 0.37}, "part_of_each_relaxation_energy_from_ions_beyond_the_cell_eV": 0.3, "states": [{"charge": 3, "net_spin_μB": 0, "structure_in_HSE06": "One Ga lies between the sites, with 4 O at 1.78 to 1.98 Å. One H lies between the sites, with 1 O at 1.04 Å. A 4-fold site of Ga is empty, 1.08 Å from the Ga and 2.14 Å from the H. A 4-fold site of O is empty, 2.94 Å from the Ga and 2.45 Å from the H. The two empty sites are 1.87 Å apart. Those two atoms are 2.55 Å apart.", "relaxation_energy_eV": {"HSE06": 1.08, "DD-r²SCAN": 1.25, "HISS": 1.32, "r²SCAN": 0.9}, "phonon_energy_meV": {"HSE06": 37, "DD-r²SCAN": 40, "HISS": 42, "r²SCAN": 35}, "Huang_Rhys_factor": {"HSE06": 25.0, "DD-r²SCAN": 27.0, "HISS": 28.0, "r²SCAN": 21.0}}, {"charge": 2, "net_spin_μB": 1, "structure_in_HSE06": "One H lies between the sites, with 1 O at 1.05 Å. A 4-fold site of O is empty, 2.53 Å from the H. Of the host's other atoms, these have drawn together: Ga–Ga from 3.62 to 2.83 Å and O–Ga from 3.30 to 2.05 Å.", "relaxation_is_a_rough_one_from_an_extended_curve_in": "HSE06, DD-r²SCAN, HISS and r²SCAN", "relaxation_energy_eV": {"HSE06": 0.91, "DD-r²SCAN": 0.99, "HISS": 1.04, "r²SCAN": 0.72}, "phonon_energy_meV": {"HSE06": 33, "DD-r²SCAN": 39, "HISS": 41, "r²SCAN": 29}, "Huang_Rhys_factor": {"HSE06": 22.0, "DD-r²SCAN": 21.0, "HISS": 22.0, "r²SCAN": 18.0}}], "electron_capture": {"reaction": "v_O–H_i(+3) + e⁻ → v_O–H_i(+2)", "centre": "attractive", "energy_released_eV": {"HSE06": 0.62, "DD-r²SCAN": 1.23, "HISS": 1.01, "r²SCAN": 0.41}, "barrier_rests_on_an_extended_curve_in": "HSE06, DD-r²SCAN, HISS and r²SCAN", "barrier_on_the_curves_eV": {"HSE06": 0.03, "DD-r²SCAN": 0.03, "HISS": 0.0, "r²SCAN": 0.04}, "Marcus's_barrier_eV": {"HSE06": 0.04, "DD-r²SCAN": 0.0, "HISS": 0.01, "r²SCAN": 0.05}, "absorbed_light_that_frees_the_carrier_eV": {"HSE06": 1.71, "DD-r²SCAN": 2.48, "HISS": 2.32, "r²SCAN": 1.31}, "doubts_on_the_cross_section": "A value over 1.6e-13 cm² passes what s-wave scattering allows at 300 K, so it only shows that the capture is very fast.", "direct_multiphonon_cross_section_at_300_K_cm²": {"HSE06": 8.8e-12, "DD-r²SCAN": 1.3e-11, "HISS": 2.8e-11, "r²SCAN": 5.6e-12}, "its_range_among_the_hybrids_in_decades": 0.5, "in_HSE06": {"coupling_eV_per_u½Å": 0.25, "coupling_taken_at": "v_O–H_i(+2)", "Sommerfeld_factor_at_300_K": 23.0, "coefficient_at_300_K_cm³_per_s": 0.0002, "cross_section_cm²": {"150 K": 1.6e-11, "450 K": 6.2e-12}, "its_activation_energy_near_300_K_eV": -0.02}}, "hole_capture": {"reaction": "v_O–H_i(+2) + h⁺ → v_O–H_i(+3)", "centre": "repulsive", "energy_released_eV": {"HSE06": 3.59, "DD-r²SCAN": 4.32, "HISS": 4.38, "r²SCAN": 2.61}, "barrier_on_the_curves_eV": {"HSE06": "over 2.5", "DD-r²SCAN": "over 2.5", "HISS": "over 2.5"}, "Marcus's_barrier_eV": {"HSE06": 1.68, "DD-r²SCAN": 2.28, "HISS": 2.18, "r²SCAN": 1.0}, "emitted_light_eV": {"HSE06": 2.5, "DD-r²SCAN": 3.06, "HISS": 3.07, "r²SCAN": 1.71}, "its_width_at_0_K_eV": {"HSE06": 0.45, "DD-r²SCAN": 0.47, "HISS": 0.47, "r²SCAN": 0.44}, "doubts_on_the_cross_section": "In HSE06 the capture releases over three times its relaxation energy, where one vibration gives far too little, and other routes usually take over. A point charge overstates the repulsion of so heavy or weakly screened a carrier.", "direct_multiphonon_cross_section_at_300_K_cm²": {"HSE06": "under 1e-24", "DD-r²SCAN": "under 1e-24", "HISS": "under 1e-24", "r²SCAN": "under 1e-24"}, "in_HSE06": {"coupling_eV_per_u½Å": 0.0048, "coupling_taken_at": "v_O–H_i(+2)", "Sommerfeld_factor_at_300_K": 2.8e-09}}, "agreement_between_methods": {"the_level_lies": {"in the gap's upper half": "HSE06, DD-r²SCAN, HISS and r²SCAN"}, "the_lower_barrier_on_the_curves_is": {"the electron's": "HSE06, DD-r²SCAN, HISS and r²SCAN"}, "the_electron's_capture_is": {"not inverted": "HSE06, HISS and r²SCAN", "inverted": "DD-r²SCAN"}, "the_hole's_capture_is": {"inverted": "HSE06, DD-r²SCAN, HISS and r²SCAN"}, "range_of_λ_among_the_hybrids_as_percent_of_its_mean": 17}, "atoms_in_HSE06": {"orbital_that_takes_the_carrier": "By Löwdin's projections at x = 0.75 and one k-point, which can make like atoms differ, it has 15% on Ga4 (mostly p), 12% on Ga2 (mostly p) and 10% on Ga3 (mostly p), and 13% on the half of the atoms that is furthest from the defect.", "bonds_and_near_distances_that_change_most_Å_from_+3_to_+2": ["O2–H1 1.424 → 1.047", "O1–H1 1.038 → 1.400", "Ga1–Ga2 4.499 → 4.258", "Ga4–Ga2 3.409 → 3.169", "Ga4–Ga1 4.608 → 4.372", "Ga4–O2 1.995 → 2.145", "Ga7–O1 2.170 → 2.045", "O5–Ga1 1.978 → 2.047", "Ga8–O7 2.152 → 2.096"], "shortest_distances_between_a_vacancy's_neighbours_Å": ["Ga–Ga 3.35 → 3.18 (3.04 in the perfect crystal)", "Ga–Ga 3.41 → 3.17 (3.11 in the perfect crystal)", "Ga–Ga 3.43 → 3.27 (3.11 in the perfect crystal)", "Ga–Ga 4.50 → 4.26 (3.28 in the perfect crystal)", "Ga–Ga 4.54 → 4.32 (3.45 in the perfect crystal)", "Ga–Ga 4.61 → 4.37 (3.45 in the perfect crystal)"], "columns": "atom | place at x = 0, in Å from the defect's middle | move to x = 1, in Å | moments at x = 0 and 1, in μB | Bader charges likewise", "nearest_atoms": ["H1 | 0.58 -1.09 0.91 | 0.00 -0.05 0.39 | 0.00 0.01 | 0.65 0.65", "Ga1 | 0.85 0.39 -1.14 | -0.10 -0.04 0.13 | 0.00 0.03 | 1.97 1.95", "O1 | 0.82 -1.19 -0.10 | 0.07 -0.03 0.03 | 0.00 0.01 | -1.34 -1.35", "O2 | 0.35 -1.15 2.31 | 0.09 -0.01 0.02 | 0.00 0.02 | -1.34 -1.34", "O3 | -0.44 0.33 -2.37 | 0.02 0.01 0.01 | 0.00 0.01 | -1.30 -1.31", "O4 | 0.94 1.87 -0.13 | 0.01 0.04 -0.01 | 0.00 0.01 | -1.33 -1.33", "O5 | 2.83 0.30 -1.11 | -0.03 0.02 0.00 | 0.00 0.00 | -1.33 -1.34", "Ga2 | -3.50 0.35 0.03 | 0.13 0.00 0.03 | 0.00 0.14 | 2.01 1.86", "Ga3 | -1.59 2.03 2.33 | 0.01 -0.08 -0.07 | 0.00 0.12 | 2.02 1.91", "Ga4 | -1.64 -1.32 2.34 | -0.07 0.10 -0.10 | 0.00 0.17 | 2.01 1.79", "Ga5 | -0.17 -2.75 -0.58 | 0.05 0.04 0.02 | 0.00 0.01 | 1.99 1.99", "O6 | -1.79 0.34 3.24 | -0.05 0.00 0.06 | 0.00 0.05 | -1.32 -1.34", "Ga6 | 1.34 0.40 2.79 | 0.07 0.04 0.03 | 0.00 0.01 | 1.98 1.98", "Ga7 | 2.98 -1.23 0.14 | -0.05 -0.01 -0.02 | 0.00 0.00 | 2.04 2.04", "O7 | -1.41 -2.64 0.80 | 0.00 -0.03 -0.01 | 0.00 0.02 | -1.34 -1.34", "O8 | -3.38 -1.08 1.49 | -0.10 -0.07 0.00 | 0.00 0.05 | -1.33 -1.35", "Ga8 | -1.55 -4.28 2.19 | 0.01 0.05 -0.01 | 0.00 0.00 | 2.06 2.06"]}, "curves_in_HSE06": {"columns": "x | Q in u½Å | the cell's energy in eV above its own minimum, of v_O–H_i(+3) | of v_O–H_i(+2). Brackets mark a point that the curve leaves out, as one charge's electrons are changing their state there or before it, and a dash one that wasn't obtained.", "points": ["-0.79 | -2.64 | 2.672 | (3.033)", "-0.64 | -2.13 | 1.455 | (1.811)", "-0.46 | -1.54 | 0.628 | (0.971)", "-0.35 | -1.16 | 0.316 | (0.646)", "0.00 | 0.00 | 0.000 | (0.249)", "0.25 | 0.83 | 0.083 | (0.198)", "0.50 | 1.66 | 0.257 | (0.147)", "0.75 | 2.50 | 0.479 | 0.059", "1.00 | 3.33 | 0.787 | 0.000", "1.44 | 4.78 | 2.004 | 0.509", "1.67 | 5.55 | 3.512 | 1.628", "1.79 | 5.96 | 4.746 | 2.659"]}, "host_crystal": {"primitive_cell_Å": ["0.0000 3.0398 0.0000", "-1.3888 0.0000 5.6410", "6.1283 -1.5199 0.0022"], "supercell_matrix": [[-2, -2, -1], [-4, 1, 0], [1, -1, -2]], "nearest_image_Å": 12.6, "means_over_directions_in_r²SCAN": {"optical_permittivity": 3.78, "static_permittivity": 11.0, "mean_longitudinal_optical_phonon_meV": 80}, "masses_of_one_band_and_valley_in_HSE06": {"electron": {"density_of_states": 0.27, "harmonic_mean": 0.27}, "hole": {"density_of_states": 3.7, "harmonic_mean": 3.6}}}, "notes_on_the_results": {"notes_with_values_in_HSE06_unless_they_name_another_method": ["This v_O–H_i(+2) lies 0.54 eV above the lowest that was found at that charge, which lies on site 1 of O's 3 kinds (3 Ga at a mean 1.91 Å in the crystal). The level between the two charges' lowest states, which needs a change of site, is at 3.05 eV from the valence band's edge.", "v_O–H_i(+2) is never the lowest charge (a negative U), by at least 0.77 eV: +3 and +1 are equal at 2.27 eV from the valence band's edge, though their lowest states and its own aren't all on one kind of site.", "In the search for starts this pair at +3 and +2 lay above its separated parts at every Fermi level, so there it isn't bound, and would last only while they can't move."]}, "run_times": ["HSE06 relaxation and search for lower electronic states in our DFT code, 4 runs (170 atoms): 23 to 31 s each on one H200.", "HSE06 in our DFT code: both charges' relaxations, the points of both curves, and the searches for lower electronic states (170 atoms): 160 s on one H200.", "HSE06 relaxation of the perfect supercell, and band edges in the primitive cell, in our DFT code (170 atoms): 19 s on one H200.", "HSE06 electron–phonon couplings with the band edges in our DFT code (170 atoms): 103 s on one H200.", "DD-r²SCAN in our DFT code: both charges' relaxations, the points of both curves, and the searches for lower electronic states (170 atoms): 220 s on one H200.", "DD-r²SCAN relaxation of the perfect supercell, and band edges in the primitive cell, in our DFT code (170 atoms): 17 s on one H200.", "HISS in our DFT code: both charges' relaxations, the points of both curves, and the searches for lower electronic states (170 atoms): 224 s on one H200.", "HISS relaxation of the perfect supercell, and band edges in the primitive cell, in our DFT code (170 atoms): 51 s on one H200.", "r²SCAN in our DFT code: both charges' relaxations, the points of both curves, and the searches for lower electronic states (170 atoms): 650 s on 32 vCPUs (AMD EPYC).", "r²SCAN relaxation of the perfect supercell, and band edges in the primitive cell, in our DFT code (170 atoms): 20 s on 32 vCPUs (AMD EPYC)."]}